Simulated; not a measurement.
{"material": "amorphous SiO₂/largely crystalline HfO₂ with an oxide layer of C", "family": "dipole layers between amorphous silica and largely crystalline hafnia", "design": {"dopant": "C", "codopant": null, "share": 50}, "added_cations_1e14_per_cm2": {"C": 7.26}, "method": "Learned potentials made this structure. NEP89 quenched the two films, and PET-MAD relaxed them, and then, with every mass set to 25 u, melted the middle of the stack at 5000 K, held it at 3200 K for 4.5 ps, cooled it to 1400 K in 9 ps and then to 100 K, and relaxed it. r²SCAN at 500 eV (PAW, Γ point, dipole correction) then relaxed it for up to 12 steps, towards 0.12 eV/Å. Atoms tagged 0 stayed where the potentials put them, and those tagged 2 moved as one body. The undoped stacks' and crystalline oxides' values were calculated beforehand in the DFT code, with the same PAW files. A threshold shift is the vacuum step of a blank, which is the same stack with a layer of HfO₂, less this stack's. In trials with C alone, no chain of bonds joined the silica to the hafnia in 12 of 16 cells. The shift of such a cell is that of two separate faces with the oxide between them, and not of a bonded gate stack. About half of the carbon was free CO₂.", "check_against_measurements": "This method missed its check: for six elements, differences between mean shifts were 0.32 V off, where 0.25 was allowed and predicting no change gives 0.44. That supports a large change's direction, and not its size. The other quantities are unchecked. No measured shift was compared for C.", "limits": "There is no silicon channel, gate metal or fixed charge, and the layer was put at the interface by hand. The potentials have no explicit long-range electrostatics. PET-MAD's energies favour large dipoles more than r²SCAN's do, so it probably exaggerates differences between layers. The slab's free faces can set its gap. The melt's height is fixed by an assumed volume for each oxide, which the added thickness mostly repeats.", "note": "This is one small glass. Its step scatters from glass to glass by 0.6 to 1.2 V, depending on the layer, so only the mean of many is a prediction. A state's shares are as the DFT code divides it among the atoms, and another division would give other shares.", "zero_of_the_shifts": "The blank only adds HfO₂ to HfO₂, which should shift nothing, yet its vacuum step lies 0.26 ± 0.05 V from that of the stack with no layer, for an unknown cause. So the zero of these shifts is unsure by about that much, and those from the blank were mostly more negative than the measured ones.", "left_out_of_the_mean_because": "the gap was under 0.2 eV", "r2SCAN": {"vacuum_step_hafnia_less_silica_eV": -3.386, "slab_gap_eV": 0.022, "highest_filled_state_shares": {"O": 0.94, "Si": 0.04, "Hf": 0.01, "C": 0.01}, "lowest_empty_state_shares": {"O": 0.41, "Si": 0.0, "Hf": 0.56, "C": 0.03}, "threshold_shift_V": 1.726, "largest_force_left_eV_per_angstrom": 9.812, "dopants": {"C": {"effective_coordination_number": 2.22, "oxygen_bond_angstrom": 1.208, "share_of_its_oxygens_on_Si": 0.0, "share_of_its_oxygens_on_Hf": 0.5}}, "Si_O_Si_bridges": 47, "oxygens_on_one_Si": 2, "O_O_bonds": 0}, "structure_from_the_learned_potentials": {"cell_angstrom": [10.5, 10.5, 30.0], "elements": "O O O O O O Si O O O O Si O Si O O O O O O Si Si O O O Si O O Si Si O O Si O O O Si Si O O O Si O Si O Si O O O O O Si Si Si O O Si Si O Si O Si O Si O O O Si O O O Si O Hf Hf O O Hf O Hf Hf O O Hf O O Hf O O O O O Hf Hf Hf O O O O O O Hf O Hf O O O Hf O Hf O Hf Hf Hf O O Hf O O O O O O Hf O O O O O O O O Hf O O O Hf Hf O O Hf Hf O O O O C O C O O O O O O C O O C O O O O C O C C C", "tags": "011100101001001010101011100101000010110010110100011001110010010011011101122211221122222221111111222122221222111221111121211112221121122121222111111111111111111111111111", "positions_angstrom": [[5.513, 0.102, 5.356], [9.731, 0.625, 9.675], [0.136, 6.45, 11.996], [6.369, 7.049, 10.017], [1.048, 9.253, 6.119], [4.401, 6.578, 8.244], [4.325, 3.57, 9.488], [0.268, 1.223, 5.315], [5.725, 0.912, 12.351], [9.171, 1.807, 7.301], [7.974, 6.078, 5.186], [4.394, 1.77, 12.04], [6.774, 4.021, 6.165], [9.333, 6.546, 7.928], [8.208, 0.308, 11.806], [2.059, 8.61, 8.433], [9.689, 8.784, 10.977], [5.366, 3.629, 8.246], [9.431, 6.594, 9.555], [2.837, 3.448, 8.806], [5.174, 7.656, 9.137], [8.251, 4.642, 5.965], [4.405, 4.855, 10.506], [8.103, 6.862, 11.891], [2.278, 9.377, 21.331], [6.03, 10.327, 8.37], [4.247, 4.987, 6.202], [6.401, 0.131, 9.902], [10.263, 1.562, 8.453], [2.533, 8.444, 9.936], [8.074, 7.434, 7.374], [4.642, 2.486, 5.947], [9.298, 1.867, 5.681], [9.106, 3.44, 5.243], [0.296, 0.44, 12.126], [2.879, 0.58, 5.855], [6.671, 10.42, 11.488], [1.574, 5.902, 11.449], [4.71, 0.629, 7.829], [7.489, 8.835, 5.26], [4.055, 2.99, 13.115], [4.408, 0.924, 6.239], [1.966, 7.018, 10.374], [1.792, 0.601, 11.498], [7.22, 0.104, 7.316], [4.378, 5.301, 12.075], [5.75, 8.758, 8.133], [9.016, 5.047, 7.354], [2.831, 7.26, 6.299], [1.766, 1.887, 10.557], [2.0, 9.698, 10.757], [1.318, 0.357, 6.235], [1.547, 7.996, 7.026], [1.53, 3.258, 9.754], [2.846, 5.72, 12.467], [1.322, 4.486, 10.75], [7.268, 7.373, 5.94], [4.265, 6.544, 6.622], [6.408, 8.895, 11.944], [5.257, 3.793, 6.634], [1.049, 0.831, 7.772], [6.581, 7.323, 11.6], [5.643, 7.14, 5.98], [7.098, 10.354, 5.704], [3.105, 0.835, 12.422], [4.136, 8.4, 10.136], [0.276, 7.023, 7.308], [9.614, 10.398, 11.122], [5.449, 6.473, 12.385], [0.172, 3.049, 8.937], [8.124, 0.929, 5.043], [9.476, 7.173, 11.076], [3.223, 5.317, 18.162], [0.425, 1.876, 24.527], [0.425, 7.131, 24.525], [5.678, 3.03, 24.948], [7.12, 7.562, 17.438], [3.751, 0.231, 20.763], [9.179, 8.281, 24.95], [9.176, 9.716, 23.421], [0.631, 1.974, 21.001], [9.272, 2.159, 19.951], [2.17, 8.279, 24.951], [7.425, 7.133, 24.53], [7.424, 0.627, 22.94], [3.924, 0.627, 22.938], [2.175, 4.466, 23.428], [5.676, 8.281, 24.957], [9.176, 5.839, 24.898], [7.784, 0.394, 18.805], [5.78, 4.495, 21.188], [9.245, 9.86, 21.296], [0.426, 8.848, 20.329], [9.676, 0.39, 18.283], [7.373, 10.386, 20.801], [7.581, 3.33, 18.495], [7.428, 3.353, 23.134], [3.925, 5.878, 22.943], [0.428, 5.87, 22.945], [9.631, 7.273, 20.712], [0.427, 3.344, 23.136], [3.924, 7.129, 24.529], [5.672, 0.589, 24.895], [2.174, 9.714, 23.42], [5.508, 9.897, 21.389], [0.425, 8.594, 23.127], [2.178, 5.837, 24.9], [5.677, 4.47, 23.424], [0.899, 6.644, 15.947], [5.83, 8.882, 18.04], [0.591, 0.399, 19.712], [5.675, 9.718, 23.426], [9.179, 4.468, 23.427], [7.597, 3.452, 20.522], [6.152, 0.01, 17.0], [9.213, 4.376, 21.347], [9.745, 3.546, 18.39], [7.091, 5.668, 19.915], [2.173, 3.026, 24.956], [9.161, 10.13, 16.196], [3.926, 3.352, 23.139], [4.413, 3.483, 18.928], [2.284, 5.2, 21.358], [3.263, 7.017, 21.226], [5.053, 6.455, 20.377], [9.174, 0.586, 24.894], [3.926, 8.601, 23.14], [0.424, 0.62, 22.942], [2.922, 1.907, 15.702], [0.752, 3.678, 19.756], [7.424, 5.88, 22.946], [7.028, 8.634, 19.755], [6.185, 1.554, 18.258], [9.176, 3.029, 24.953], [5.673, 5.839, 24.898], [1.154, 9.441, 14.844], [7.426, 1.883, 24.523], [0.322, 5.578, 20.701], [7.424, 8.601, 23.139], [2.174, 0.584, 24.892], [3.924, 1.879, 24.524], [8.414, 7.276, 18.984], [9.762, 8.815, 18.595], [2.542, 1.801, 20.948], [5.02, 4.105, 13.035], [8.319, 8.731, 14.556], [0.801, 5.564, 16.315], [1.992, 9.024, 18.46], [5.969, 5.597, 20.513], [0.689, 4.458, 16.689], [4.609, 0.646, 19.003], [10.076, 1.998, 17.246], [3.876, 8.494, 17.348], [6.518, 1.788, 20.446], [3.947, 8.58, 19.537], [2.104, 8.874, 14.486], [1.593, 7.149, 20.15], [9.627, 5.572, 18.735], [9.648, 3.66, 13.73], [3.039, 8.3, 14.116], [0.277, 3.604, 13.463], [4.542, 2.309, 10.518], [8.529, 3.724, 14.032], [8.741, 9.419, 15.368], [5.039, 2.526, 16.415], [3.182, 8.696, 18.417], [3.98, 2.206, 16.019], [3.806, 4.398, 18.548]]}, "structure_after_r2SCAN": {"cell_angstrom": [10.5, 10.5, 30.0], "elements": "O O O O O O Si O O O O Si O Si O O O O O O Si Si O O O Si O O Si Si O O Si O O O Si Si O O O Si O Si O Si O O O O O Si Si Si O O Si Si O Si O Si O Si O O O Si O O O Si O Hf Hf O O Hf O Hf Hf O O Hf O O Hf O O O O O Hf Hf Hf O O O O O O Hf O Hf O O O Hf O Hf O Hf Hf Hf O O Hf O O O O O O Hf O O O O O O O O Hf O O O Hf Hf O O Hf Hf O O O O C O C O O O O O O C O O C O O O O C O C C C", "tags": "011100101001001010101011100101000010110010110100011001110010010011011101122211221122222221111111222122221222111221111121211112221121122121222111111111111111111111111111", "positions_angstrom": [[5.513, 0.102, 5.356], [9.683, 0.578, 9.607], [0.249, 6.48, 11.877], [6.443, 7.075, 9.953], [1.048, 9.253, 6.119], [4.401, 6.578, 8.244], [4.334, 3.58, 9.535], [0.268, 1.223, 5.315], [5.705, 0.862, 12.326], [9.171, 1.807, 7.301], [7.974, 6.078, 5.186], [4.3, 1.657, 12.075], [6.774, 4.021, 6.165], [9.333, 6.546, 7.928], [8.223, 0.431, 11.798], [2.059, 8.61, 8.433], [9.543, 8.77, 10.948], [5.366, 3.629, 8.246], [9.452, 6.569, 9.534], [2.837, 3.448, 8.806], [5.192, 7.648, 9.137], [8.251, 4.642, 5.965], [4.436, 4.867, 10.531], [8.13, 6.751, 11.867], [2.114, 9.786, 20.127], [6.03, 10.327, 8.37], [4.247, 4.987, 6.202], [6.443, 0.167, 9.872], [10.263, 1.562, 8.453], [2.537, 8.246, 9.911], [8.074, 7.434, 7.374], [4.642, 2.486, 5.947], [9.298, 1.867, 5.681], [9.106, 3.44, 5.243], [0.285, 0.369, 12.035], [2.879, 0.58, 5.855], [6.698, 10.458, 11.459], [1.667, 5.766, 11.388], [4.71, 0.629, 7.829], [7.489, 8.835, 5.26], [3.844, 2.657, 13.234], [4.408, 0.924, 6.239], [2.092, 6.716, 10.151], [1.789, 0.372, 11.382], [7.22, 0.104, 7.316], [4.497, 5.302, 12.153], [5.75, 8.758, 8.133], [9.016, 5.047, 7.354], [2.831, 7.26, 6.299], [1.793, 1.618, 10.366], [1.818, 9.33, 10.857], [1.318, 0.357, 6.235], [1.547, 7.996, 7.026], [1.58, 3.118, 9.79], [2.886, 5.704, 12.464], [1.387, 4.244, 10.922], [7.268, 7.373, 5.94], [4.265, 6.544, 6.622], [6.587, 8.91, 11.875], [5.257, 3.793, 6.634], [1.049, 0.831, 7.772], [6.63, 7.327, 11.55], [5.643, 7.14, 5.98], [7.098, 10.354, 5.704], [3.144, 0.475, 12.228], [4.133, 8.374, 10.126], [0.276, 7.023, 7.308], [9.568, 10.389, 11.067], [5.362, 6.689, 12.27], [0.192, 3.022, 8.982], [8.124, 0.929, 5.043], [9.487, 7.146, 11.049], [2.804, 5.314, 16.875], [0.244, 2.336, 23.299], [0.245, 7.591, 23.297], [5.497, 3.489, 23.721], [6.961, 7.887, 16.257], [3.561, 0.639, 19.496], [8.998, 8.74, 23.722], [8.996, 10.176, 22.194], [0.467, 2.506, 19.764], [9.151, 2.664, 18.731], [1.99, 8.738, 23.724], [7.244, 7.592, 23.302], [7.244, 1.087, 21.713], [3.744, 1.086, 21.711], [1.995, 4.925, 22.201], [5.495, 8.74, 23.73], [8.995, 6.298, 23.671], [7.767, 0.933, 17.549], [5.637, 4.982, 19.966], [8.998, 10.316, 20.095], [0.21, 9.272, 19.197], [9.636, 0.793, 17.073], [7.16, 10.897, 19.499], [7.503, 3.738, 17.118], [7.248, 3.813, 21.906], [3.745, 6.338, 21.716], [0.248, 6.329, 21.718], [9.398, 7.709, 19.574], [0.246, 3.804, 21.908], [3.744, 7.589, 23.302], [5.492, 1.049, 23.668], [1.994, 10.174, 22.192], [5.33, 10.399, 20.175], [0.245, 9.053, 21.899], [1.998, 6.296, 23.672], [5.496, 4.929, 22.196], [0.299, 7.228, 14.786], [5.617, 9.179, 16.795], [0.405, 0.819, 18.635], [5.494, 10.177, 22.198], [8.998, 4.927, 22.2], [7.468, 3.916, 19.166], [6.113, 0.24, 15.77], [9.049, 4.835, 20.146], [9.612, 3.975, 17.081], [6.918, 6.086, 18.643], [1.993, 3.486, 23.729], [9.41, 10.602, 15.003], [3.745, 3.812, 21.911], [4.493, 3.812, 17.527], [2.063, 5.613, 20.148], [2.988, 7.452, 19.981], [5.045, 7.082, 19.379], [8.994, 1.046, 23.666], [3.746, 9.06, 21.913], [0.244, 1.08, 21.714], [2.896, 1.547, 15.086], [0.599, 4.135, 18.468], [7.244, 6.339, 21.718], [6.829, 9.148, 18.46], [6.026, 1.926, 16.794], [8.995, 3.488, 23.726], [5.493, 6.298, 23.67], [1.614, 9.383, 13.94], [7.245, 2.343, 23.295], [0.137, 6.023, 19.42], [7.244, 9.06, 21.911], [1.993, 1.044, 23.664], [3.744, 2.339, 23.297], [8.246, 7.73, 17.794], [9.609, 9.216, 17.439], [2.394, 2.242, 19.697], [5.361, 4.38, 13.068], [8.867, 8.8, 13.602], [0.066, 6.119, 14.948], [1.782, 9.564, 17.286], [5.853, 6.124, 19.358], [-0.167, 4.963, 15.096], [4.613, 0.979, 17.782], [10.348, 2.382, 16.183], [3.601, 8.863, 16.15], [6.39, 2.304, 19.207], [3.735, 8.968, 18.314], [2.601, 8.883, 13.576], [1.348, 7.594, 18.861], [9.467, 6.027, 17.569], [8.659, 2.605, 13.762], [3.561, 8.349, 13.202], [-0.768, 2.855, 13.371], [4.464, 2.311, 10.57], [7.576, 2.366, 14.179], [9.146, 9.666, 14.306], [4.988, 2.66, 15.185], [2.937, 9.128, 17.218], [3.968, 2.214, 14.733], [3.643, 4.558, 17.186]]}, "run_times": ["melt and quench of 2 cells with the learned potential PET-MAD, 64 runs (168 atoms): 2,936 to 5,599 s each on 4 vCPUs (AMD EPYC).", "r²SCAN relaxation, 125 runs (168 atoms): 223 to 1,000 s each on 16 vCPUs (AMD EPYC, Intel Xeon).", "HSE06 single point, 3 runs (168 atoms): 396 to 629 s each on 16 vCPUs (AMD EPYC).", "r²SCAN relaxation (168 atoms): 431 s on 16 vCPUs (AMD EPYC)."]}